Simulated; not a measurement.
{"formula": "V3OF5", "space_group": "C2/m", "property": "relaxed structure and formation energy", "method": {"name": "r²SCAN+U (U = 1 eV on V)", "program": "dft", "known_error": "On oxides and halides with a U in our tests, it missed measured formation enthalpies by 0.03 eV per atom and volumes by 1% on average. Its competing phases and elements may have used any of our builds. Put on one zero, their energies agreed within 0.13 meV per atom in nine of ten, but about one magnetic run in fifty ended in another state."}, "notes": ["A learned potential took the relaxation's first steps, and DFT finished it. No distortion of lower symmetry was looked for, except any that an order of spins or orbitals brings, so the crystal may be unstable against one.", "The hull is built from a list of measured and predicted phases of these elements, in the same method. Most of those were relaxed by a learned potential and then loosely by DFT, which in a few left the potential's cell as it was.", "The energies of the metals with a U, and of O₂, F₂ and Cl₂, each have a shift that is fitted to measured formation enthalpies.", "In our tests on fluorides of Cr and Co, the method favoured the metal's higher valence by about 0.2 eV per metal atom, which bears on the energy above the hull.", "A label such as V1 counts that element's sites, in the structure's order.", "The formation energy is relative to V's fitted energy, O₂'s fitted energy and F₂'s fitted energy.", "Our list of phases has no other structure of this formula, so none was compared.", "Its gap is called direct or indirect in the zone of the magnetic cell, which is twice as large as the crystal's primitive cell and folds its bands.", "In our tests on five chlorides and bromides, the gap in r²SCAN with a U was up to 1.5 eV too narrow. We have tested no fluoride, whose gap may be several eV too narrow.", "r²SCAN+U can choose the wrong magnetic order, or give one to a crystal that really has none."], "caution": "Some of these results are doubtful; see the notes after them.", "structure": {"cell": {"a": 9.179, "b": 6.804, "c": 7.313, "beta": 110.74}, "sites": [["V", "2a", 0, 0, 0], ["V", "2c", 0, 0, 0.5], ["V", "4i", 0.3153, 0, 0.3382], ["V", "4i", 0.3353, 0, 0.8309], ["O", "4i", 0.0964, 0, 0.2937], ["F", "4g", 0, 0.3013, 0], ["F", "4i", 0.2324, 0, 0.0368], ["F", "4i", 0.4457, 0, 0.6336], ["F", "8j", 0.1681, 0.1999, 0.663]], "relaxed_in": "r²SCAN+U (U = 1 eV on V)", "before_relaxation": {"source": "a calculated one from the Alexandria database", "space_group": "C2/m", "cell": {"a": 9.451, "b": 6.919, "c": 7.38, "beta": 110.29}, "sites": [["V", "2a", 0, 0, 0], ["V", "2c", 0, 0, 0.5], ["V", "4i", 0.3177, 0, 0.3402], ["V", "4i", 0.3349, 0, 0.8309], ["O", "4i", 0.0852, 0, 0.2879], ["F", "4g", 0, 0.2987, 0], ["F", "4i", 0.2261, 0, 0.0332], ["F", "4i", 0.4474, 0, 0.637], ["F", "8j", 0.1684, 0.1922, 0.6562]]}}, "values": {"formation_energy_eV_per_atom": -2.917, "energy_above_hull_meV_per_atom": 31, "band_gap_eV": 0.28, "gap_is_direct": true, "least_direct_gap_eV": 0.28, "density_g_per_cm3": 4.1, "volume_Å3_per_atom": 11.86, "magnetic_order": "antiferromagnetic", "kind_of_order_is_decided_in_this_method": true, "net_moment_μB_per_formula_unit": 0.0, "dimensions_of_bonding": 3, "is_polar": false, "nearest_neighbours_Å": {"V–O": 1.92, "V–F": 2.04}, "neighbours": {"V1 and V2": "2 O at 2.00 to 2.01 Å and 4 F at 2.05 to 2.09 Å [VO₂F₄ octahedron, angles 79 to 101°]", "V3": "1 O at 1.92 Å and 5 F at 2.05 to 2.13 Å [VOF₅ octahedron, angles 73 to 111°]", "V4": "6 F (2 at 2.04, 2 at 2.08 and 2 at 2.09 Å) [VF₆ octahedron, angles 81 to 99°]", "O": "3 V (1 at 1.92, 1 at 2.00 and 1 at 2.01 Å)", "F1, F2 and F4": "3 V at 2.04 to 2.09 Å", "F3": "3 V (1 at 2.04, 1 at 2.07 and 1 at 2.13 Å)"}, "shortest_distances_of_other_pairs_Å": {"V–V": 3.07}, "lowest_mixture_of_other_formulas": [{"formula": "VF2", "space_group": "P4_2/mnm", "share_of_atoms": 0.667, "formation_energy_eV_per_atom": -2.998, "structure_is_from": "the Materials Project"}, {"formula": "VOF", "space_group": "Pmn2_1", "share_of_atoms": 0.333, "formation_energy_eV_per_atom": -2.847, "structure_is_from": "our own calculations"}], "energy_above_that_mixture_meV_per_atom": 31}, "notes_on_the_results": {"notes": ["Through their 2 O and 4 F, V1 and V2 each share edges with 2 V, and corners with 8 V (V–O/F–V 126 to 134°). Through its 1 O and 5 F, V3 shares edges with 2 V, and corners with 8 V (V–O/F–V 119 to 134°). Through its 6 F, V4 shares edges with 2 V, and corners with 8 V (V–F–V 119 to 134°).", "The relaxed crystal is itself among the listed phases, one from Alexandria.", "Occupations of the d shells' natural orbitals, out of 1 for each spin, with U = 1 eV on V: V1, majority 0.99 × 2, 0.60, 0.22, 0.12 and minority 0.17, 0.11, 0.07, 0.05, 0.04; V2, majority 0.99, 0.98, 0.64, 0.22, 0.11 and minority 0.16, 0.10, 0.06 × 2, 0.03; V3, majority 0.99 × 2, 0.65, 0.20, 0.12 and minority 0.15, 0.11, 0.06, 0.05, 0.04; V4, majority 0.99 × 3, 0.11 × 2 and minority 0.10, 0.09, 0.04, 0.03 × 2.", "The electrons with a U may settle in several states, and this is the lowest that a search found in this cell."]}, "run_times": {"relaxation_and_ground_state": ["The learned potential PET-OMat, first guess at the structure, which DFT may not use (18 atoms): 11 s on 4 vCPUs (AMD EPYC).", "r²SCAN+U single point, 3 runs (18 atoms): from 19 s (96 k-points, light settings) to 24 s (48 k-points, spin-polarised) on 4 vCPUs (AMD EPYC), summing to 63 s.", "r²SCAN+U single point, 46 runs (spin-polarised): from 9 s (18 atoms, 96 k-points, light settings) to 75 s (36 atoms, 120 k-points) on 16 vCPUs, summing to 17 min.", "r²SCAN+U search for the lowest filling of the orbitals, 2 runs (spin-polarised, light settings): 58 s (36 atoms, 8 k-points) and 2.7 min (18 atoms, 16 k-points) on 4 vCPUs (AMD EPYC).", "r²SCAN+U relaxation, 7 runs (spin-polarised): from 19 s (18 atoms, 96 k-points, 6 steps) to 97 s (18 atoms, 192 k-points, 8 steps) on 16 vCPUs (AMD EPYC), summing to 5.5 min.", "r²SCAN+U single point with band energies, 2 runs (36 atoms, 120 k-points, spin-polarised): 58 s (bands at 53 k-points) and 1.8 min (bands at 186 k-points) on 16 vCPUs (AMD EPYC).", "Together these used 7.0 vCPU-hours."]}}